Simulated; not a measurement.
{"material": "amorphous Sb₂₆As₂₃Ge₂₁Te₃₀", "family": "selector and phase-change alloys", "design": {"base": "Sb", "second": "Te", "second_percent": 30, "third": "Ge", "third_percent": 21, "fourth": "As", "fourth_percent": 23}, "nominal_atomic_percent": {"As": 23.0, "Ge": 21.0, "Sb": 26.0, "Te": 30.0}, "method": "One cell of this glass, which learned potentials quenched from the melt and DFT then relaxed. One cell's values scatter about the glass's. The melts were cooled under a load, which was chosen to bring six trial glasses near their measured densities. So fast a quench leaves more disorder than a real glass has, and the composition may really crystallise or unmix. VASP then calculated the cells in r²SCAN+rVV10 at one k-point, without spin. A cell counts as relaxed if no force is over 0.15 eV/Å. A learned potential proposes how the ions follow a strain or a field, and directions in which it slides are pinned. That can leave one cell's modulus a fifth too high. The moduli are Voigt's averages, an upper bound. Neighbours are counted within 0.4 Å of the sum of their covalent radii but not across four-membered rings, and their means are over the atoms. The mean bond length averages each kind of bond's median. The formation energy is from the elements' crystals and molecules, whose runs had their own cutoff and k-meshes, with no correction. The electrons' responses are plain r²SCAN's. The spectrum is of independent electrons on a finer mesh, with the empty bands raised by HSE06's shift. Tauc's line is fitted where α is 100,000 to 400,000 per cm. The index is at 1550 nm, from that spectrum alone. The index leaves out the defects' absorption, below the Tauc gap or under 0.25 eV in r²SCAN. A nearly gapless cell's index can be a fifth from the others'.", "check_against_measurements": {"summary": "Against measurements on chalcogenide films and glasses, this method's mean error, and its root-mean-square error in a change, were: density 3% low and 4% (32 cases, and 1 with no value); Young's modulus 14% low and 20% (32 cases); index 7% high and 11% (18 cases); dielectric constant κ 4% high and 24% (8 cases, and 2 with no value); Tauc gap 22% low and 29% (27 cases). Over amorphous materials of all sorts, they were 1% high and 2% for 50 bond lengths, and 1% high and 13% for 53 coordination numbers. Between like materials the Tauc gap did no better than predicting no change. There were too few cases to judge dielectric constant κ. No formation energy or thermal conductivity was compared.", "properties": {"density": {"bar": "met", "least_change_taken_as_resolved": "10%"}, "Young's modulus": {"bar": "missed, with an error in a change of 20%, against a bar of 13% and 44% for predicting no change", "least_change_taken_as_resolved": "22%"}, "refractive index": {"bar": "missed, with an error in a change of 11%, against a bar of 3.5% and 22% for predicting no change", "least_change_taken_as_resolved": "13%"}, "mean bond length": {"bar": "missed, with an error in a change of 2.7% among films, against a bar of 2% and 22% for predicting no change", "least_change_taken_as_resolved": "4%"}, "mean coordination number": {"bar": "missed, with an error in a change of 13% (15% among films), against a bar of 10% and 69% for predicting no change", "least_change_taken_as_resolved": "17%"}}, "failed": {"Tauc gap, between like materials": "an error in a change of 29%, against a bar of 9% and 24% for predicting no change"}}, "atoms_in_the_cell": {"As": 23, "Ge": 21, "Sb": 27, "Te": 30}, "density_g_per_cm3": 5.524, "youngs_modulus_gpa": 27.43, "mean_coordination": 3.03, "mean_bond_length_angstrom": 2.682, "formation_energy_ev_per_atom": 0.075, "static_dielectric_constant": 28.266, "refractive_index": 4.967, "tauc_gap_ev": 0.496, "bulk_modulus_gpa": 21.199, "shear_modulus_gpa": 10.679, "electronic_dielectric_constant": 18.569, "hse06_gap_between_levels_at_gamma_ev": 0.704, "failures": [], "structure_from_the_learned_potential": {"cubic_cell_side_angstrom": 14.503, "positions_angstrom": {"As": [[3.525, 13.409, 5.252], [2.316, 5.712, 11.993], [3.68, 2.421, 5.786], [4.134, 10.18, 3.82], [3.52, 9.497, 6.136], [4.315, 0.982, 11.324], [4.504, 0.453, 8.927], [2.924, 8.291, 2.813], [1.358, 11.02, 14.324], [3.963, 7.926, 0.59], [4.611, 4.411, 3.148], [6.01, 1.609, 5.992], [13.704, 2.838, 5.831], [12.868, 3.597, 11.498], [2.641, 12.059, 3.355], [0.481, 8.891, 2.425], [7.197, 1.359, 13.895], [12.326, 3.652, 3.928], [9.612, 1.231, 13.69], [0.652, 0.15, 0.79], [10.623, 3.891, 8.438], [11.03, 11.67, 9.623], [2.676, 11.845, 10.664]], "Ge": [[0.845, 2.264, 13.91], [2.318, 13.274, 14.214], [10.781, 13.054, 11.619], [2.531, 13.966, 11.887], [4.305, 4.505, 6.984], [5.235, 6.627, 10.064], [0.687, 10.766, 4.07], [2.762, 5.078, 1.094], [8.424, 8.772, 11.316], [13.398, 4.926, 1.937], [9.936, 0.832, 11.273], [10.81, 9.539, 10.814], [8.75, 13.155, 4.979], [11.524, 2.213, 9.977], [14.085, 11.422, 12.645], [7.116, 7.666, 2.855], [10.343, 9.83, 3.582], [3.934, 6.514, 4.333], [10.065, 4.136, 4.754], [3.35, 12.829, 8.553], [6.491, 3.553, 4.536]], "Sb": [[6.485, 5.467, 1.568], [12.26, 1.214, 2.783], [12.147, 10.341, 1.704], [7.841, 6.951, 9.405], [12.56, 8.148, 6.557], [8.511, 11.903, 8.632], [11.099, 10.65, 5.98], [9.737, 7.31, 3.018], [8.431, 4.224, 10.438], [1.847, 0.993, 2.99], [12.922, 4.845, 7.429], [10.924, 12.77, 0.824], [6.392, 14.018, 12.131], [9.815, 3.836, 14.215], [6.196, 9.46, 1.044], [3.309, 9.686, 13.073], [7.66, 7.717, 13.678], [6.076, 7.82, 5.307], [9.594, 2.259, 6.614], [4.493, 1.472, 1.817], [12.803, 13.651, 13.28], [1.553, 8.161, 11.278], [4.934, 11.664, 6.802], [6.845, 5.296, 6.505], [8.381, 3.537, 2.705], [12.033, 0.799, 6.184], [2.313, 1.705, 7.995]], "Te": [[13.701, 7.174, 3.877], [4.761, 13.352, 0.601], [3.527, 2.906, 14.06], [0.665, 1.162, 11.402], [6.865, 10.738, 10.589], [4.865, 6.487, 12.646], [3.559, 8.461, 9.304], [10.768, 5.286, 11.851], [12.586, 9.316, 12.803], [0.037, 4.538, 9.725], [1.168, 3.826, 2.917], [12.5, 2.708, 0.319], [0.732, 6.145, 14.028], [6.88, 3.76, 12.872], [11.946, 7.705, 9.38], [0.901, 10.064, 6.565], [13.164, 12.293, 3.723], [12.977, 0.428, 8.81], [0.177, 11.476, 10.092], [10.039, 6.47, 6.048], [8.311, 11.373, 3.032], [9.505, 0.641, 3.198], [1.327, 13.643, 7.0], [7.797, 0.634, 9.864], [10.233, 8.088, 0.286], [8.745, 9.512, 7.137], [9.109, 11.947, 13.341], [2.278, 5.99, 6.259], [6.273, 14.191, 4.186], [4.426, 4.15, 9.562]]}}, "structure_relaxed_by_dft": {"cubic_cell_side_angstrom": 14.606, "positions_angstrom": {"As": [[3.583, 13.509, 5.281], [2.162, 5.786, 12.184], [3.73, 2.286, 5.843], [4.41, 10.297, 3.768], [4.036, 9.76, 6.13], [4.292, 0.978, 11.51], [4.512, 0.517, 9.104], [3.08, 8.351, 2.967], [1.301, 11.077, 14.523], [4.019, 7.955, 0.658], [4.663, 4.556, 3.189], [6.096, 1.524, 5.948], [13.694, 2.92, 5.937], [12.923, 3.626, 11.473], [2.705, 12.075, 3.478], [0.617, 8.947, 2.536], [7.289, 1.375, 14.029], [12.358, 3.705, 4.008], [9.72, 1.224, 13.794], [0.522, 0.267, 0.652], [10.606, 3.809, 8.432], [11.246, 11.661, 9.803], [2.818, 11.878, 10.78]], "Ge": [[0.753, 2.363, 13.773], [2.165, 13.378, 14.281], [10.882, 13.119, 11.722], [2.489, 14.017, 11.938], [4.382, 4.368, 7.058], [5.195, 6.687, 10.204], [0.807, 10.735, 4.3], [2.689, 5.117, 1.246], [8.476, 8.921, 11.37], [13.519, 4.862, 1.911], [10.0, 0.785, 11.371], [10.943, 9.533, 10.984], [8.667, 13.142, 4.882], [11.565, 2.177, 10.011], [14.157, 11.376, 12.787], [7.147, 7.848, 2.978], [10.53, 10.007, 3.385], [4.041, 6.57, 4.52], [10.046, 4.117, 4.761], [3.486, 12.891, 8.649], [6.545, 3.549, 4.535]], "Sb": [[6.505, 5.642, 1.627], [12.216, 1.241, 2.898], [12.558, 10.636, 1.704], [7.77, 7.099, 9.458], [12.751, 8.53, 6.521], [8.864, 12.049, 8.598], [11.22, 10.948, 5.811], [9.814, 7.43, 3.058], [8.442, 4.306, 10.31], [1.682, 0.932, 2.956], [12.847, 4.979, 7.458], [11.175, 13.004, 0.824], [6.417, 14.139, 12.27], [9.875, 3.89, 14.269], [6.264, 9.537, 1.026], [3.27, 9.754, 13.256], [7.533, 7.767, 13.669], [6.197, 7.841, 5.562], [9.586, 2.172, 6.569], [4.344, 1.487, 1.866], [12.988, 13.719, 13.26], [1.519, 8.255, 11.394], [5.255, 11.972, 6.841], [6.962, 5.099, 6.655], [8.424, 3.623, 2.62], [12.097, 0.809, 6.202], [2.301, 1.612, 8.049]], "Te": [[13.807, 7.268, 3.87], [4.612, 13.54, 0.612], [3.435, 3.002, 14.243], [0.727, 1.198, 11.27], [7.041, 10.934, 10.43], [4.739, 6.398, 12.773], [3.458, 8.43, 9.329], [10.818, 5.298, 11.824], [12.51, 9.357, 13.181], [14.544, 4.61, 9.713], [1.139, 3.784, 3.047], [12.566, 2.669, 0.411], [0.677, 6.288, 14.31], [7.043, 3.749, 12.97], [12.22, 7.904, 9.411], [0.713, 9.843, 6.739], [13.473, 12.409, 3.817], [12.997, 0.349, 8.823], [0.29, 11.5, 10.237], [9.905, 6.409, 6.022], [8.515, 11.563, 2.702], [9.435, 0.72, 3.287], [1.386, 13.625, 7.102], [7.792, 0.718, 10.031], [10.11, 7.495, 0.145], [8.837, 9.782, 6.906], [9.289, 12.054, 13.565], [2.337, 5.872, 6.379], [6.208, 14.253, 4.081], [4.437, 4.197, 9.699]]}}, "run_times": ["melt and quench on a learned NEP in LAMMPS, and an anneal on PET-MAD-S 1.6, 6 runs (99 to 101 atoms): 951 to 1,041 s each on 4 vCPUs (AMD EPYC).", "r²SCAN+rVV10 relaxation in VASP, 6 runs (99 to 101 atoms): 469 to 1,543 s each on 16 vCPUs (AMD EPYC, Intel Xeon).", "r²SCAN response to a field in VASP, 2 runs (99 to 101 atoms): 1,537 to 1,636 s each on 16 vCPUs (Intel Xeon).", "r²SCAN+rVV10 force constants in VASP, 2 runs (99 to 101 atoms): 562 to 597 s each on 16 vCPUs (Intel Xeon).", "r²SCAN+rVV10 elastic constants in VASP, 6 runs (99 to 101 atoms): 665 to 1,452 s each on 16 vCPUs (AMD EPYC, Intel Xeon).", "HSE06 levels in VASP, 4 runs (99 to 101 atoms): 156 to 313 s each on 16 vCPUs (AMD EPYC, Intel Xeon).", "r²SCAN optical spectrum in VASP, 4 runs (99 to 101 atoms): 529 to 880 s each on 16 vCPUs (AMD EPYC).", "r²SCAN response to a field in VASP, with no result, 2 runs: 56 to 6,098 s each on 16 vCPUs (AMD EPYC)."]}